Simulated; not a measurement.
{"property": "XPS core-level shifts at a defect", "host": "4H-SiC", "formula": "SiC", "space_group": "P6_3mc", "defect": "Cl on a site of C next to P on a site of Si", "symbol": "Cl_C–P_Si(0)", "charge": 0, "series": ["Core-level shifts of Cl in 4H-SiC", "Core-level shifts of P in 4H-SiC", "Core-level shifts of the host's atoms around a guest on a site of C next to P on a site of Si in 4H-SiC"], "method": "Every value is calculated by DFT, and not measured, in the plane-wave PAW program VASP 6.6.1. The cell has 160 sites, on a lattice from r²SCAN in our DFT code, with one mean-value k-point, a cutoff of 410 eV and the PAW files C, Cl_GW, P_GW and Si_GW. The start is the lowest state of this charge in an earlier search of many sites, shapes and spins, in r²SCAN and HSE06. Its relaxation is in the meta-GGA r²SCAN, as a closed shell. That state's bonds, charges and core levels are used to choose at most three atoms, within 5.5 Å of the defect. On that structure, r²SCAN, the screened hybrid HSE06 and the GGA PBEsol give each one's binding energy as the difference of two total energies (ΔSCF), without and with a whole core hole. Its electron leaves the cell, the valence electrons relax, and the atoms and the other core electrons are held. The hole has no spin, and there is no spin–orbit coupling. Such an energy holds a constant of the PAW file, so only its shift is given, from a reference in the same supercell. Our own code aligns each cell with the perfect one by its far atoms' core levels, and takes out the potential of a charged defect's images, as Kumagai and Oba's point charges (Phys. Rev. B 89, 195205) in the crystal's calculated static permittivity. Bader charges are from critic2, with the smooth valence density summed in the whole density's basins, so they can differ from all-electron ones. The warm-ups start from neutral atoms' density, which in a charged cell draws a harmless warning from VASP's mixer (BRMIX).", "definitions": "A positive shift is to a higher binding energy. It's that between two peaks of one sample, with one Fermi level, in the limit of few defects. A defect that moves the Fermi level also moves all the peaks together, which isn't counted. A charged defect's own potential is counted, with no screening by free carriers or by a nearby defect of the other sign. The initial-state part is from the Kohn–Sham core level in the ground state, and the screening part is the rest, which is negative where the electrons screen the hole better than at the reference. The final state is the one that an SCF with a closed shell reached, and there are no satellites, widths or intensities. Few atoms lie beside a dilute defect, so a shift doesn't show that its peak could be seen. A small v is a vacancy.", "lab_check": "This method missed its lab check, whose mark was a mean miss of 25%. On 36 shifts of a host's atom with one or two known bonds changed, r²SCAN's mean miss was 0.63 eV, or 56% of the measured shifts' mean size (59% in HSE06 and 52% in PBEsol). Of the 34 that were measured at 0.3 eV or more, it gave 33 the right sign and 1 almost no shift, but it gave the smaller shift of Si–H in silicon the wrong sign. All are lines of O, C, Si, Ge or As, so no metal's line was checked, and none was measured at a lone defect in a bulk crystal. They are of the same bond at a surface, at an interface or in a film, where its strain, screening and charge differ. Our shift was too large in 13 of the 14 where our defect was charged (mostly O–H), and too small in 15 of the 22 where it was neutral. On 6 shifts between two forms of a guest, mostly in heavily doped or implanted samples, r²SCAN's mean miss was 2.55 eV (89%), with every sign right. Most of that miss is from two shifts in SiO₂ between forms of opposite charge, which it made about 2.5 times too large.", "known_error": "In our tests in r²SCAN, a cell about twice as large moved 35 shifts at 16 charged defects by a mean 0.02 eV (1.5% of their mean size) and at most 0.08, and 12 shifts at 6 neutral ones by a mean 0.04 eV (6%) and at most 0.15, at a deep defect in silicon. A cutoff of 600 eV with harder PAW files for the light elements moved 20 shifts by a mean 0.01 eV (0.7%). Like atoms' core levels in the perfect cells differ by up to 0.04 eV, and mostly by under 0.01, so a shift of under 0.1 eV means little. Searching 61 defects again, with three times the random moves, found a lower state at 7 of their 183 stable charges (4%).", "notes": ["In our tests on a few gas molecules, the frozen core of this PAW file for P made P 2p shifts about 8% larger than all-electron ΔSCF's in PySCF.", "In our tests on a few gas molecules, the frozen core of this PAW file for Si made Si 2p shifts about 10% larger than all-electron ΔSCF's in PySCF with bonds to F or Cl, and about 20% with bonds to O."], "lines": [{"line": "Cl 2p", "atom": "Cl1", "which": "the defect's own Cl", "neighbours_in_r²SCAN": "3 Si at 2.18 to 2.61 Å and 1 P at 2.74 Å", "Bader_charge_in_r²SCAN_e": -0.86, "against": "the line of Cl_C(+3) in the same crystal", "shift_eV": {"r²SCAN": -2.19, "HSE06": -2.21, "PBEsol": -2.11}, "agreement_between_methods": "The three methods agree on the sign. They span 0.10 eV, or 5% of their mean size.", "parts_in_r²SCAN_eV": {"initial_state": -2.34, "screening": 0.15}, "alignment_and_images_included_in_r²SCAN_eV": -0.95, "reference_sites_in_r²SCAN": [{"neighbours": "4 Si at 2.28 to 2.38 Å", "Bader_charge_e": -0.92}]}, {"line": "P 2p", "atom": "P2", "which": "the defect's own P", "neighbours_in_r²SCAN": "3 C at 1.81 Å and 3 Si at 2.47 Å", "Bader_charge_in_r²SCAN_e": 1.32, "against": "the line of P_Si(+1) in the same crystal", "shift_eV": {"r²SCAN": -2.0, "HSE06": -2.07, "PBEsol": -1.84}, "agreement_between_methods": "The three methods agree on the sign. They span 0.23 eV, or 12% of their mean size.", "parts_in_r²SCAN_eV": {"initial_state": -1.75, "screening": -0.25}, "alignment_and_images_included_in_r²SCAN_eV": -0.22, "reference_sites_in_r²SCAN": [{"neighbours": "4 C at 1.82 Å", "Bader_charge_e": 2.33}]}, {"line": "Si 2p", "atom": "Si11", "which": "the Si whose bonds the defect changes most, or one of several such, which is on or near a site of its own, 2.6 Å from the nearest part of the defect", "neighbours_in_r²SCAN": "3 C at 1.85 Å and 3 Si at 2.48 to 2.50 Å", "Bader_charge_in_r²SCAN_e": 1.94, "against": "the line of Si on the same kind of site in the perfect crystal", "shift_eV": {"r²SCAN": -1.13, "HSE06": -1.2, "PBEsol": -0.96}, "shift_from_the_mean_line_of_all_its_sites_eV": {"r²SCAN": -1.15, "HSE06": -1.22, "PBEsol": -0.98}, "agreement_between_methods": "The three methods agree on the sign. They span 0.24 eV, or 22% of their mean size.", "parts_in_r²SCAN_eV": {"initial_state": -0.63, "screening": -0.5}, "alignment_and_images_included_in_r²SCAN_eV": 0.12, "reference_sites_in_r²SCAN": [{"is_this_atom's": true, "share": 0.5, "neighbours": "4 C at 1.88 to 1.89 Å", "Bader_charge_e": 2.74, "shift_from_the_mean_eV": -0.02}, {"share": 0.5, "neighbours": "4 C at 1.89 to 1.90 Å", "Bader_charge_e": 2.73, "shift_from_the_mean_eV": 0.02}]}], "structure_in_r²SCAN": {"shape": "One Cl lies on a 4-fold site of C, with 3 Si at 2.18 to 2.61 Å and 1 P at 2.74 Å. One P lies 0.83 Å from a 4-fold site of Si, with 3 C at 1.81 Å and 3 Si at 2.47 Å. Those two atoms are 2.74 Å apart. Of the host's other atoms, these have drawn together: Si–Si from 3.08 to 2.48 Å, Si–Si from 3.08 to 2.48 Å and Si–Si from 3.08 to 2.50 Å. The site of C that holds Cl is of kind 1 of 2, which has 4 Si at 1.88 to 1.90 Å in the perfect crystal. The site of Si that holds P is of kind 2 of 2, which has 4 C at 1.89 to 1.90 Å in the perfect crystal.", "largest_force_eV_per_Å": 0.02, "triplet_above_the_closed_shell_at_this_structure_and_k_point_eV": 0.89, "nearest_and_most_shifted_atoms": {"columns": "atom, x, y and z (Å from the defect's middle), Bader charge (e), and initial-state shift (eV; C 1s, Cl 2p, P 2p and Si 2p) from its own site in the perfect crystal, or for one of the defect's own atoms from its reference", "rows": ["Cl1 0.002 -0.005 1.370 -0.86 -2.34", "P2 -0.002 0.005 -1.369 +1.32 -1.75", "C3 -0.002 1.804 -1.194 -2.49 +0.69", "C4 -1.560 -0.897 -1.188 -2.50 +0.76", "C5 1.556 -0.898 -1.191 -2.49 +0.77", "Si6 -1.779 -1.031 2.089 +2.73 +0.97", "Si7 1.782 -1.036 2.094 +2.73 +0.93", "Si8 1.513 -0.871 -3.113 +2.73 +0.12", "Si9 -1.522 -0.870 -3.111 +2.74 +0.10", "Si10 -0.002 1.761 -3.111 +2.73 +0.09", "Si11 -0.002 2.459 2.240 +1.94 -0.63", "C12 -0.005 -1.804 -3.726 -2.73 -0.04", "C13 -1.567 0.912 -3.727 -2.73 -0.05", "C14 1.562 0.909 -3.729 -2.73 -0.04", "C15 3.095 0.005 1.362 -2.74 +0.40", "C16 1.547 -2.692 1.360 -2.74 +0.39", "C17 -3.099 0.000 1.361 -2.73 +0.42", "C18 -1.550 -2.694 1.362 -2.74 +0.43"]}, "references": {"Cl_C(+3)": "One Cl lies on a 4-fold site of C, with 4 Si at 2.28 to 2.38 Å. The site of C that holds Cl is of kind 2 of 2, which has 4 Si at 1.89 Å in the perfect crystal.", "P_Si(+1)": "One P lies on a 4-fold site of Si, with 4 C at 1.82 Å. The site of Si that holds P is of kind 1 of 2, which has 4 C at 1.88 to 1.89 Å in the perfect crystal."}, "primitive_cell_Å": ["3.0779 0.0000 0.0000", "-1.5390 2.6655 0.0000", "0.0000 0.0000 10.0772"], "supercell_matrix": [[0, 4, 0], [2, -1, -1], [-5, -2, 0]], "nearest_image_Å": 12.3}, "run_times": ["r²SCAN relaxation in VASP, with core levels and a triplet's single point, 3 runs (160 atoms): 224 to 541 s each on 16 vCPUs (AMD EPYC, Intel Xeon).", "r²SCAN relaxation of the perfect cell in VASP, with core levels and Bader charges (160 atoms): 369 s on 16 vCPUs (AMD EPYC).", "r²SCAN single point in VASP, and its Bader charges in critic2, 4 runs (160 atoms): 228 to 301 s each on 16 vCPUs (AMD EPYC).", "r²SCAN single points without a core hole and with each, in VASP, from a semilocal warm-up, 5 runs (160 atoms): 296 to 752 s each on 16 vCPUs (AMD EPYC).", "HSE06 single point without a core hole, in VASP, from a semilocal warm-up, 4 runs (160 atoms): 533 to 722 s each on 16 vCPUs (AMD EPYC).", "HSE06 single point with a core hole, in VASP, from a semilocal warm-up, 9 runs (160 atoms): 397 to 755 s each on 16 vCPUs (AMD EPYC, Intel Xeon).", "PBEsol single points without a core hole and with each, in VASP, from a semilocal warm-up, 5 runs (160 atoms): 153 to 337 s each on 16 vCPUs (AMD EPYC).", "PBEsol single point without a core hole, in VASP, from a semilocal warm-up (160 atoms): 72 s on 16 vCPUs (AMD EPYC)."]}